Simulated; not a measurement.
{"formula": "K3Sn(HF2)F6", "space_group": "C2/c", "property": "electronic permittivity and Born charges", "method": {"name": "HSE06 perturbation theory, with the ions held, on the structure from r²SCAN", "program": "dft", "known_error": "In our tests of HSE06 on 19 crystals without moments, the electronic permittivity was typically 2% from the measured one, and at worst 35% too low, but no tested crystal was molecular or hydrogen-bonded."}, "notes": ["The indices and the reflectance, at normal incidence, hold well below the gap and above the vibrations, and the polarisability is by Clausius and Mossotti's relation. A single permittivity is a mean over directions, and the single index and the reflectance follow from the mean electronic permittivity. The principal indices are listed lowest first, and the birefringence is their spread.", "Tensors have x along a and y in the plane of a and b, and a Born tensor is that of the atom at its site's listed position, with a row for each direction of the field. An element's sites are numbered in the structure's order.", "The structure's stability wasn't tested in HSE06.", "The values leave out spin–orbit coupling.", "The remaining notes are on the crystal's structure and ground state.", "The gap of a halide in r²SCAN is typically 25 to 35% too narrow, by our tests."], "structure": {"cell": {"a": 8.911, "b": 13.764, "c": 6.835, "beta": 86.55}, "sites": [["K", "4e", 0, 0.1502, 0.25], ["K", "8f", 0.2196, 0.3988, 0.2865], ["Sn", "4e", 0, 0.6798, 0.25], ["H", "4a", 0, 0, 0], ["F", "4e", 0, 0.5369, 0.25], ["F", "4e", 0, 0.8231, 0.25], ["F", "8f", 0.0365, 0.3179, 0.0335], ["F", "8f", 0.1249, 0.0149, 0.0046], ["F", "8f", 0.2181, 0.3168, 0.6794]], "relaxed_in": "r²SCAN", "starting_structure": "a measured one from the Crystallography Open Database"}, "values": {"electronic_permittivity": 1.87, "refractive_index": 1.37, "principal_refractive_indices": [1.361, 1.362, 1.379], "birefringence": 0.018, "reflectance_below_the_gap": 0.024, "electronic_polarisability_Å3_per_formula_unit": 11.2, "electronic_permittivity_tensor": [[1.9, 0, -0.01], [0, 1.85, 0], [-0.01, 0, 1.85]], "born_charges_e": [{"site": "K1", "mean": 1.18, "tensor": [[1.21, 0, 0.04], [0, 1.19, 0], [0, 0, 1.14]]}, {"site": "K2", "mean": 1.18, "tensor": [[1.22, 0.04, -0.01], [-0.03, 1.15, -0.03], [0.01, -0.02, 1.15]]}, {"site": "Sn", "mean": 3.53, "tensor": [[3.51, 0, -0.12], [0, 3.47, 0], [-0.07, 0, 3.61]]}, {"site": "H", "mean": 0.9, "tensor": [[1.92, 0.29, 0.05], [0.29, 0.44, 0.01], [0.05, 0.02, 0.36]]}, {"site": "F1", "mean": -0.97, "tensor": [[-0.8, 0, 0.01], [0, -1.41, 0], [0, 0, -0.72]]}, {"site": "F2", "mean": -0.96, "tensor": [[-0.85, 0, 0.04], [0, -1.29, 0], [0.03, 0, -0.75]]}, {"site": "F3", "mean": -1.0, "tensor": [[-0.83, 0, -0.14], [0, -0.78, -0.01], [-0.13, 0.01, -1.4]]}, {"site": "F4", "mean": -1.03, "tensor": [[-1.5, -0.1, -0.01], [-0.11, -0.82, 0.02], [-0.01, 0.01, -0.78]]}, {"site": "F5", "mean": -0.98, "tensor": [[-1.39, 0.01, 0.14], [0.02, -0.76, 0.02], [0.13, 0.02, -0.8]]}]}, "ground_state": {"method": "r²SCAN", "program": "dft", "energy_above_hull_meV_per_atom": 0, "magnetic_order": "none"}, "run_times": {"this_property": ["HSE06 single point (26 atoms, 8 k-points): 20 s on 16 vCPUs (AMD EPYC).", "HSE06 DFPT permittivity and Born charges with their ground state (26 atoms, 8 k-points, further k-points of its own for the field's response): 84 s on 16 vCPUs (AMD EPYC).", "Together these used 28 vCPU-minutes."]}}